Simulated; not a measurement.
{"material": "amorphous Si₅₆Mg₃₆Al₈ oxide", "nominal_atomic_percent": {"Al": 3.08, "Mg": 13.85, "O": 61.54, "Si": 21.54}, "how_its_cells_were_made": "The learned potential PET-MAD-S 1.6 cooled 6 melts of about 100 atoms (starting temperature 3600 to 4100 K) at 79 to 90 K/ps, with its pressure corrected to DFT's, to 45% of their starting temperature, and then to 300 K in a few ps. VASP, in r²SCAN+rVV10 without spin, then relaxed each glass's atoms and volume at 0 K. Springs kept the hot anions from pairing. So fast a quench leaves more disorder than a real glass has, and the composition may really crystallise or unmix.", "cell": "Number 6 of 6. One cell's values scatter about the glass's.", "atoms_in_the_cell": {"Al": 2, "Mg": 14, "O": 61, "Si": 22}, "structure": {"method": "A learned potential's quench, last relaxed in r²SCAN+rVV10 by our DFT code.", "cubic_cell_side_angstrom": 10.647, "positions_angstrom": {"Al": [[10.36, 7.37, 3.81], [10.41, 10.47, 8.11]], "Mg": [[0.51, 8.78, 0.28], [10.02, 2.49, 10.23], [3.18, 2.79, 5.89], [0.52, 3.65, 6.76], [8.33, 4.35, 8.63], [1.72, 9.78, 3.3], [5.45, 9.97, 9.6], [7.46, 9.84, 7.4], [6.78, 1.09, 1.82], [4.21, 1.74, 2.82], [3.52, 4.62, 8.51], [5.71, 2.44, 7.46], [4.28, 9.95, 6.29], [8.73, 7.95, 9.72]], "O": [[3.51, 10.28, 10.41], [8.77, 0.24, 8.66], [4.03, 3.18, 4.17], [9.21, 9.32, 0.39], [6.31, 10.1, 5.78], [2.06, 8.84, 1.44], [4.62, 1.31, 6.0], [5.32, 4.78, 2.48], [0.13, 10.63, 6.39], [9.47, 7.79, 5.22], [10.13, 4.41, 9.6], [6.36, 0.74, 8.33], [8.73, 0.51, 2.42], [9.97, 8.72, 2.71], [9.27, 3.35, 7.05], [1.17, 9.66, 9.13], [6.86, 4.25, 7.23], [6.35, 4.47, 0.12], [3.89, 9.35, 8.12], [3.36, 0.06, 2.46], [0.45, 0.69, 3.63], [6.89, 0.29, 0.07], [4.88, 8.85, 1.19], [5.34, 6.26, 7.91], [1.29, 2.27, 5.58], [5.95, 1.08, 3.58], [7.51, 7.3, 6.83], [1.49, 7.84, 6.84], [2.57, 9.85, 5.23], [0.33, 1.55, 8.75], [4.89, 2.98, 9.1], [5.16, 2.32, 1.14], [7.78, 6.27, 9.2], [8.38, 4.09, 4.64], [5.34, 7.77, 3.52], [1.97, 2.72, 10.44], [1.34, 5.22, 0.57], [0.06, 1.31, 1.01], [9.87, 3.04, 2.75], [5.7, 5.86, 5.28], [7.03, 2.08, 5.87], [2.78, 3.76, 2.17], [7.27, 9.13, 2.3], [3.47, 5.85, 3.81], [10.02, 6.31, 7.36], [10.43, 7.09, 10.26], [4.34, 4.15, 6.77], [10.06, 5.73, 3.31], [8.08, 2.53, 9.74], [6.58, 6.81, 1.36], [9.36, 1.71, 5.05], [2.12, 3.36, 7.92], [3.8, 4.54, 10.61], [9.35, 8.77, 7.78], [1.39, 7.89, 4.14], [1.42, 5.24, 6.13], [3.77, 7.68, 5.6], [2.82, 0.98, 8.41], [6.64, 8.57, 8.88], [7.96, 4.67, 2.13], [1.59, 5.92, 8.71]], "Si": [[8.82, 9.53, 1.92], [3.9, 4.43, 3.2], [5.12, 3.41, 10.6], [10.13, 1.45, 2.46], [2.41, 4.04, 0.64], [0.43, 5.67, 9.93], [1.02, 6.33, 7.19], [6.03, 0.95, 5.18], [2.23, 8.29, 5.47], [6.73, 7.06, 8.28], [2.74, 10.1, 8.94], [8.47, 2.89, 5.74], [0.22, 1.12, 5.27], [7.57, 1.03, 9.43], [4.59, 6.78, 4.54], [6.02, 8.13, 2.11], [5.63, 5.11, 6.72], [9.13, 4.43, 3.24], [9.13, 7.54, 6.73], [1.82, 2.14, 8.9], [6.57, 5.2, 1.55], [3.43, 9.65, 1.27]]}}, "density": {"method": "The volume that VASP's r²SCAN+rVV10 gave after the learned potential's quench.", "known_error": "It was 4% from the measured density (root mean square) in 45 oxide glasses and dense films.", "g_per_cm3": 2.74}, "thermal_conductivity": {"method": "Calculated by the harmonic theory of Allen and Feldman, in r²SCAN+rVV10 without spin, by our plane-wave PAW DFT code. That relaxed the cell's atoms again at its volume, to 0.003 eV/Å, and found its force constants by perturbation theory, at 500 eV and Γ. They were interpolated to 4×4×4 wavevectors, with the long-ranged forces of the Born charges. A mode's diffusivity sums its couplings to the others by the heat flux, and we gave that sum's delta function a Gaussian's standard deviation of 1.4 meV, which is four spacings of the lower half of the modes. The modes have Bose–Einstein statistics, and the structure is frozen at every temperature. Anharmonicity, the long free paths of sound waves, any electrons' heat and a film's interfaces are left out.", "known_error": "It usually reads low, and it failed its check on films. For about 55 bulk oxide glasses at room temperature, it gave a median 0.8 of the measured value, and 0.65 to 1.1 for eight in ten. About a quarter of those were measured as diffusivities, which we multiplied by our own heat capacities. For 19 oxide and nitride films the median was 0.8 too, but that range was 0.5 to 1.6, and it predicted the changes between one laboratory's films no better than assuming none. In–Zn and In–Ga–Zn oxides read 0.45 to 0.75, and no oxide of Hf or Zr could be checked. Other temperatures are nearly unchecked, and the cold values can be much lower still, as Si₃N₄'s was at 100 K.", "at_300_k_w_per_m_k": 1.09, "along_x_y_and_z_at_300_k_w_per_m_k": [1.11, 1.09, 1.06], "by_temperature_w_per_m_k": {"100 K": 0.51, "150 K": 0.739, "200 K": 0.898, "250 K": 1.01, "300 K": 1.09, "400 K": 1.19, "500 K": 1.26, "600 K": 1.3}}, "dielectric_response": {"method": "Perturbation theory in r²SCAN+rVV10 by our DFT code, on a shifted 2×2×2 mesh, with the ions' part from the harmonic modes at Γ. One soft mode can dominate that part in a cell.", "known_error": "These weren't themselves checked against measurements. In 356 oxide cells both constants were a median 2% above those of a method in VASP, whose static constant erred by about 25% against measured oxides. That one was 1.6 to 1.8 times too high for five of nine films with much La or Zr, and only 0.4 to 0.6 of the four highest measured constants, those of Nb₂O₅, SrTa₂O₆, LaLuO₃ and a bismuth borate.", "electronic_dielectric_constant": 2.51, "static_dielectric_constant": 6.55, "mean_born_charges_e": {"Al": 2.93, "Mg": 2.04, "O": -1.68, "Si": 3.1}}, "run_times": ["r²SCAN+rVV10 relaxation, perturbation theory with a field and Allen–Feldman sums in our DFT code (99 atoms): 419 s on 16 vCPUs (AMD EPYC)."]}